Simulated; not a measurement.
{"formula": "La3Sn", "space_group": "Pm-3m", "property": "orbital make-up of the electronic states", "method": {"name": "r²SCAN, with Löwdin's projections of the states", "program": "our DFT code", "known_error": "In our tests on 61 crystals, our DFT code and VASP agreed within 0.05 eV on a centre and 1 point on a share nine times in ten, but another choice of orbitals often changes a share by 10 to 60% of itself, and typically moves a centre by 0.1 eV, or by 0.3 for an early metal's d and 0.7 for a metal's p."}, "notes": ["Our DFT code projects the states on free atoms' orbitals, made orthogonal by Löwdin's method, and our own script averages over energy, so counts and shares are approximate.", "A shell's centre is the mean energy of the middle 80% of its filled states, over all its element's atoms, and its marks are the means around their 10% and 90% points. Its count includes its share of the bonds, so a formally empty shell has one too.", "Energies are from the Fermi level, and states are counted down to −12 eV, or −17 for La 5d, Sn 5s and Sn 5p. A shell may have gaps between its marks, so its centre is a mean and needn't be a level. Weight in a distant band can pull a mark far out, and the centre too.", "Densities of states are of both spins, and are converged to about 5%, except beside narrow peaks and in dips. Those at the Fermi level are averaged over about 0.1 eV, so beside a steep edge they take in its tail.", "The rest of the states lies in shells that aren't named, such as most elements' outer s, or in no orbital, as between the atoms. Most metals' empty p shells aren't projected on, so their neighbours' counts and shares take in part of that weight.", "The d shell of La is wide enough to take in part of the neighbours' states, so its weight in the filled states and at the Fermi level can be too high.", "The f shell of La is empty in the free atom, so its count is mixed in from other states, and its weight in the filled states and at the Fermi level depends much on the projection.", "These states are calculated without spin–orbit coupling, which would split Sn 5p."], "caution": "The crystal's structure or ground state is in some doubt; see the notes after the results.", "structure": {"cell": {"a": 5.047}, "sites": [["La", "3c", 0, 0.5, 0.5], ["Sn", "1a", 0, 0, 0]], "relaxed_in": "r²SCAN", "starting_structure": "a calculated one from the Materials Project"}, "values": {"filled_shells": {"La 5d": {"electrons_per_atom": 2.3, "centre_eV": -1.24, "lower_mark_eV": -3.7, "upper_mark_eV": -0.2}, "La 4f": {"electrons_per_atom": 0.1, "centre_eV": -0.9, "lower_mark_eV": -2.4, "upper_mark_eV": -0.1}, "Sn 5s": {"electrons_per_atom": 1.3, "centre_eV": -7.09, "lower_mark_eV": -7.4, "upper_mark_eV": -6.7}, "Sn 5p": {"electrons_per_atom": 2.9, "centre_eV": -1.86, "lower_mark_eV": -2.7, "upper_mark_eV": -1.0}}, "states_at_the_fermi_level_per_eV_per_atom": 1.25, "mean_states_per_eV_per_atom_in_ranges_from_the_fermi_level": {"−1.5 to 0 eV": 0.93, "−0.3 to 0 eV": 1.13, "0 to 0.3 eV": 1.17, "0 to 1.5 eV": 1.37}, "shares_at_the_fermi_level_percent": {"La 5d": 77, "La 4f": 9, "Sn 5p": 7, "the rest": 7}, "states_at_the_fermi_level_per_eV_per_atom_of_its_element": {"La 5d": 1.29, "La 4f": 0.15, "Sn 5s": 0.011, "Sn 5p": 0.33}}, "ground_state": {"method": "r²SCAN", "program": "our DFT code", "energy_above_hull_meV_per_atom": 0, "magnetic_order": "ferromagnetic", "kind_of_order_is_decided_in_this_method": false}, "notes_on_the_results": {"notes": ["Within 1.5 eV of the Fermi level the density of states, per eV and atom and averaged over about 0.1 eV, is highest (1.75) at +0.95 eV. Within 1.5 eV of the Fermi level it is lowest (0.66) at −1.05 eV.", "The remaining notes are on the crystal's structure and ground state.", "Learned potentials relaxed some other structures of this formula and put them higher, and DFT didn't calculate them, so one may still be lower.", "The magnetic order is undecided, since the lowest states are too close to rank with confidence. DFT often gives a metal weak moments that the real one lacks, so this one's may not be real."]}, "run_times": {"this_property": ["Our DFT code, r²SCAN single point with density of states, 2 runs (4 atoms, 13×13×13 k-mesh for the density of states, spin-polarised): 29 s (7×7×7 k-mesh) and 30 s (11×11×11 k-mesh) on 4 vCPUs."]}}